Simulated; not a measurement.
{"title": "Selective deposition: MoO₂Cl₂ [dichlorodioxomolybdenum] on a layer of the inhibitor hexyne [3-hexyne] on bare TiN(100)", "layer": {"each_molecule_binds_by": "hexyne → C₆H₉* + ½ H₂", "molecules_in_the_full_cell": 5, "molecules_per_nm2": 2.8, "note": "The layer is taken as given here, whether or not it would form and last at a process's temperature."}, "notation": "A star marks what is bound to the surface, and an inhibitor's group is written as its formula in square brackets.", "series": [{"series": "Selective deposition: MoO₂Cl₂ [dichlorodioxomolybdenum] on a layer of hexyne [3-hexyne] on each surface", "what_changes": "the surface"}, {"series": "Selective deposition: each precursor on a layer of hexyne [3-hexyne] on bare TiN(100)", "what_changes": "the precursor"}, {"series": "Selective deposition: MoO₂Cl₂ [dichlorodioxomolybdenum] on a layer of each inhibitor on bare TiN(100)", "what_changes": "the inhibitor"}], "method": {"slab": "The slab was cut from the bulk crystal, with 4 atomic layers. The lowest 2 are held at the bulk's places. Its pattern was then repeated in a wider cell. Learned potentials proposed the layer's packing. For this record DFT relaxed all but the 80 held atoms of the slab's 235 (Ti₈₀C₃₀H₄₅N₈₀), in a periodic cell of 13.36 by 13.36 Å at 90° (1.78 nm²) that is 25 Å high. Those atoms and that height are the full layer's.", "dft": "Plane-wave PAW DFT, with a cutoff of 540 eV (around which the plane waves fade out), a 2×2 mesh of k-points shifted from Γ by 0.5 and 0.5 of a step, Gaussian smearing of 0.2 eV and a dipole correction. Each gas is one molecule in a box, at the same cutoff. Structures were converged on r²SCAN+rVV10's own forces, to 0.05 eV/Å, or at worst 0.1, unless a doubt says otherwise, by our optimiser, in which a learned potential only chooses the next point. Each energy is then a single point with a search for lower electronic states, magnetic ones included. The values in optB88-vdW and rev-vdW-DF2 are such single points on r²SCAN+rVV10's structures, and not those methods' own minima or saddles.", "search": "The structures were proposed by the potential PET-MAD (PET-MAD-S 1.6, learned from r²SCAN without spin), with D3(BJ) added. For binding, the whole precursor was dropped on the layer from up to 24 starts, and the lowest were briefly annealed with the layer. A reaction's own start counts as bound too, unless the potential's way in to it has a hump that would hinder it. A lower start behind such a hump is noted, or listed as a reaction if it binds by over 1.8 eV. Each search's energies count from the lowest, in DFT, of a few forms of the layer alone, among them any lower one that it had itself made. These reactions were searched, unless a note says otherwise: the sort that is fastest on the clean face and up to two others, at the roomiest places that the layer leaves, and the likeliest of a few sorts of attack on the inhibitor. For each, the precursor was lowered into the layer from up to 24 starts, held with its bonds half made, and annealed. The lowest structures were climbed to saddles, or scanned along those bonds. Where the top was low, the precursor was also drawn back out by stages, to look for a higher point on its way in. DFT then converged the best path's top and its products, but didn't follow the path between them. A saddle has a negative curvature in DFT along the reacting bonds, and may have soft unstable motions besides. Where none was reached, the top is a structure that springs held, without the springs' energy, which can lie above or below the true saddle. Where the way in has a top too, the values are for the one whose free energy at 500 K is estimated to be higher, and each rate takes whichever is higher by its own method and temperature. A second learned potential also annealed some of the best structures, and its structure is used where DFT found that clearly lower. A lower pose or path, or another reaction altogether, may exist.", "states": "All of these are r²SCAN+rVV10's, unless a key names another method. An atom's number is its place in the cell, and a bonded neighbour is any atom within about 1.3 times the sum of the covalent radii, which at a saddle can be a mere contact. Energies count from the surface before the step, with any arriving gas far away. The dipole is the whole cell's, and is positive where its positive end is on top. The room above a site is the mean distance to the inhibitors' nearest heavy atom from points 1.5, 3 and 4.5 Å above it, each counted up to 6 Å. Positions are those of the precursor and the atoms that hold it, with the vacuum along +z.", "rates": "Rates are by transition-state theory, from each named method's energies on r²SCAN+rVV10's structures, with a value for each temperature. The spread is the range of the methods' logarithms. rev-vdW-DF2 and optB88-vdW are close kin, so their agreement shows little. Gases are ideal, with their translation, rigid rotation, symmetry number and spin. Vibrations from the clean face are r²SCAN+rVV10's harmonic ones for the same sort of state without the inhibitor, so they leave out any entropy that crowding takes. Estimated vibrations come from a rule of ours, which turns a gas's rigid motions into soft vibrations and is fitted to calculated ones, so their prefactors are only typical ones. On 919 calculated states, most of them outside that fit, it misses the free energy's thermal part by 12% on average (about 13-fold in a rate at 280 °C), and by far more with bulky ligands, so it's shifted to match a like calculated state where there is one. Every site is taken to cover 0.2 nm², to match the calculated one, to ignore its neighbours and to trap each molecule that strikes it while it's empty. Desorption follows from that by detailed balance. “At once” marks a constant over kT/h, about 10¹³ s⁻¹, where this theory fails and no spread is given. A reaction's rate is how fast an unreacted site is converted for good, if that were its only reaction. A product can fall back until its by-product leaves, or until a further step uses it up, which is assumed to take a second. Only the time that a site spends unreacted is counted, so a rate can exceed that step's. The rate includes the wait for a molecule, so it can't exceed the collisions, and methods that all reach that limit may still differ on the barrier. Tunnelling, other conformers and a weakly bound molecule's free gliding are left out, so the spread isn't the whole error. These are single steps on an ideal face, and not rates of growth."}, "known_errors": ["This method's transition states missed our check against measurements: r²SCAN+rVV10 put 18 of 19, mostly of small molecules on silicon and metals, lower against the gas than experiments do, and was off by 0.38 eV on average (76% of their mean size, or 3.7 decades in a rate at 250 °C), and rev-vdW-DF2 by 0.30 eV (59%). A second check judged r²SCAN+rVV10's mean errors by pass marks that we fixed beforehand. Its measurements are mostly of small molecules, and its desorptions mostly of weakly bound ones, near 200 K. The 55 free-energy barriers to desorption from metals were 22% off, mostly too high, which passes, but is no better than guessing one value for all (rev-vdW-DF2 was 30% off, mostly too low, and misses). Without Au and Ag r²SCAN+rVV10's error is 32%, which would miss. The 31 on bare oxides and graphite were 18% off, which passes (rev-vdW-DF2 was 29% off, and misses). The 20 prefactors of desorption were 1.5 decades off, mostly too high, which only just passes, but is no better than guessing one value for all. The 16 free-energy barriers to a first reaction on metals were 26% off, mostly too low, which misses (rev-vdW-DF2 was 26% off, mostly too low, and misses). The 14 free-energy barriers to a layer's decomposition on metals were 51% off, mostly too high, which misses, and is no better than guessing one value for all (rev-vdW-DF2 was 50% off, and misses). The worst was four times too high, in a perfect layer that left its fragments no free site, and 3 more layers gave no value. The 10 chances that a precursor reacts at a collision were 4.2 decades off, too high in 8, which misses, and is no better than guessing one value for all (rev-vdW-DF2 was 4.0 decades off, too high in 8, and misses). About half of those references are our estimates from the dose that saturates a face, whereas the calculation is for its best site. The 12 chances that H₂ or CH₄ reacts at a collision with a metal were 1.6 decades off, too high in 12, which passes (rev-vdW-DF2 was 1.0 decades off, too high in 10, and passes). The 43 full layers' densities were 27% off, which misses. On metals the outcome was right for 42 of 43 molecules that react on heating, and 18 of 27 that leave whole, which misses. Another 5 of its slowest cases hadn't ended. No rate was checked for a precursor of Mo, Ru or Hf, on a native oxide, or for any precursor on a layer.", "The layer is one packing in a small periodic cell, on an ideal slab, and a missing molecule repeats in every cell. A real layer has a range of gaps, and boundaries and dirt, and can spread aside to make room. A co-reactant can also change it, as by hydrolysing a silane's remaining ligands. So these numbers don't say whether a real film grows. No barrier in a layer has been checked against a measurement.", "Forty cases on layers were searched again, from another seed and with twice the effort. In r²SCAN+rVV10, 76 bound states moved by 0.06 eV on average (5% of the binding), and three were lower by 0.2 to 0.9 eV. 126 reactions' tops moved by 0.15 eV (13% of their mean distance from the gas's level): 12 were lower by 0.2 to 1.3 eV, and 14 higher by 0.2 to 1.0. So the fastest rate at 250 °C moved over a hundredfold on 17 of 75 faces. Both searches share their potentials and their rules for sites, and can miss the same path.", "Outside the rates, energies are electronic ones, extrapolated to no smearing, with no zero-point, thermal or entropy terms and no spin–orbit coupling. They hold for this slab and coverage, and the slab's size wasn't varied for this case.", "These are calculated steps on ideal slabs, and no forecast of whether or where a film grows, even where the methods agree. A rule that we built on such steps called 22 of 50 published cases of selective deposition rightly (44%), where always saying “no selectivity” gets 25."], "on_the_full_layer": {"doubts": ["Some of these results are doubtful; see the notes after them."], "the_layer_alone": {"room_above_the_roomiest_site_Å": 3.0, "work_function_eV": 3.19, "dipole_e_Å": -0.67}, "binding": {"doubts": ["Some of these results are doubtful; see the notes after them."], "value": {"quantity": "adsorption energy of the whole precursor, which is negative where it binds", "eV": {"r²SCAN+rVV10": -3.56, "optB88-vdW": -2.97, "rev-vdW-DF2": -2.8}, "agreement": "The slab's 3 methods with dispersion agree on the sign, and span 0.76 eV, or 21% of r²SCAN+rVV10's value."}, "held_by": "bonding of its O to the face's Ti, bonding of its Mo to an inhibitor's C and bonding of its Cl to the face's Ti", "shortest_distances_Å": {"its Mo to an inhibitor's C": 2.07, "its O to the face's Ti": 1.8}, "height_of_its_Mo_above_the_undisturbed_layer's_highest_heavy_atom_Å": -2.2, "bader_charge_of_the_bound_molecule_e": -0.97, "notes": ["optB88-vdW's values are less sure, since the program warned of the bound precursor and the layer alone (density in vacuum).", "rev-vdW-DF2's values are less sure, since the program warned of the bound precursor and the layer alone (density in vacuum)."], "notes_on_the_results": {"doubts": ["The program warned of the electronic state or energy of the bound precursor (density in vacuum)."]}}, "reactions": [{"sort": "scission of its Mo–Cl bond", "equation": "MoO₂Cl₂ → MoO₂Cl* + Cl*", "outcome": "Its products didn't keep their bonds as DFT relaxed them."}], "not_searched": ["No attack on the inhibitor was searched, since none of the usual sorts suits it and this precursor."], "note_on_the_rates": "The bound precursor hardly leaves at these temperatures, so its metal is taken up however slowly it then reacts.", "rates": {"celsius": [250, 400, 550], "gas_pressure_Pa": 10, "log10_collisions_with_a_site_per_second": [4.2, 4.2, 4.1], "the_whole_molecule": {"vibrations": "estimated", "entropy_of_adsorption_J_per_mol_K_at_400_C_and_1_bar": -214, "desorption": {"log10_prefactor_per_second_at_400_C": 19.1, "arrhenius_activation_energy_eV_at_400_C": {"r²SCAN+rVV10": 3.49, "rev-vdW-DF2": 2.73, "optB88-vdW": 2.9}, "log10_rate_constant_per_second": {"r²SCAN+rVV10": [-14.6, -7.0, -2.3], "rev-vdW-DF2": [-7.2, -1.3, 2.4], "optB88-vdW": [-8.9, -2.6, 1.3], "spread": [7.4, 5.7, 4.7]}}, "log10_share_of_sites_taken_if_it_did_not_react": {"r²SCAN+rVV10": [0.0, 0.0, 0.0], "rev-vdW-DF2": [0.0, 0.0, 0.0], "optB88-vdW": [0.0, 0.0, 0.0], "spread": [0.0, 0.0, 0.0]}}}, "notes_on_the_results": {"doubts": ["The program warned of the electronic state or energy of the layer alone (density in vacuum).", "No reaction with lasting products was found, which doesn't show that there is none."]}}, "on_the_layer_with_one_molecule_missing": {"doubts": ["Some of these results are doubtful; see the notes after them."], "the_layer_alone": {"room_above_the_roomiest_site_Å": 3.6, "work_function_eV": 3.14, "dipole_e_Å": -0.61}, "binding": {"doubts": ["Some of these results are doubtful; see the notes after them."], "value": {"quantity": "adsorption energy of the whole precursor, which is negative where it binds", "eV": {"r²SCAN+rVV10": -4.27, "optB88-vdW": -3.8, "rev-vdW-DF2": -3.55}, "agreement": "The slab's 3 methods with dispersion agree on the sign, and span 0.72 eV, or 17% of r²SCAN+rVV10's value."}, "held_by": "bonding of its O to the face's Ti, bonding of its Mo to the face's N and bonding of its Cl to the face's Ti", "shortest_distances_Å": {"its O to the face's Ti": 1.87, "its Mo to the face's N": 2.02}, "height_of_its_Mo_above_the_undisturbed_layer's_highest_heavy_atom_Å": -2.7, "bader_charge_of_the_bound_molecule_e": -1.63, "notes": ["optB88-vdW's values are less sure, since the program warned of the bound precursor (density in vacuum).", "rev-vdW-DF2's values are less sure, since the program warned of the bound precursor and the layer alone (density in vacuum)."], "notes_on_the_results": {"doubts": ["The program warned of the electronic state or energy of the bound precursor (density in vacuum)."]}}, "reactions": [{"sort": "scission of its Mo–Cl bond", "equation": "MoO₂Cl₂ → MoO₂Cl* + Cl*", "outcome": "DFT converged a saddle, which in the learned potential leads from the whole precursor to the products. On the way in between the inhibitors, the potential found no hump that lay above both its own top of the reaction and a level 1.1 eV under the gas.", "values": [{"quantity": "energy of the saddle, from the layer and the gas apart", "eV": {"r²SCAN+rVV10": -3.58, "optB88-vdW": -3.16, "rev-vdW-DF2": -2.83}, "agreement": "The slab's 3 methods with dispersion agree on the sign, and span 0.75 eV, or 21% of r²SCAN+rVV10's value."}, {"quantity": "barrier, from the bound precursor to the saddle", "eV": {"r²SCAN+rVV10": 0.69, "optB88-vdW": 0.63, "rev-vdW-DF2": 0.71}, "agreement": "The slab's 3 methods with dispersion span 0.08 eV, or 12% of r²SCAN+rVV10's value."}, {"quantity": "that top less the same reaction's on the clean face, each from its own reactants apart, in its own cell and at its own best site, which needn't be the same one", "eV": {"r²SCAN+rVV10": 0.37, "optB88-vdW": 0.32, "rev-vdW-DF2": 0.42}, "agreement": "The slab's 3 methods with dispersion agree on the sign, and span 0.10 eV, or 27% of r²SCAN+rVV10's value."}, {"quantity": "reaction energy with all the products on the surface, from the layer and the gas apart", "eV": {"r²SCAN+rVV10": -3.6, "optB88-vdW": -3.17, "rev-vdW-DF2": -2.83}, "agreement": "The slab's 3 methods with dispersion agree on the sign, and span 0.77 eV, or 21% of r²SCAN+rVV10's value."}], "notes": ["rev-vdW-DF2's values are less sure, since the program warned of the reaction's top, the products on the surface and the layer alone (density in vacuum)."], "states": [{"state": "the reaction's top", "energy_eV": -3.58, "lengths_Å": {"Mo221–Cl225": 3.43, "Cl225–Ti121": 2.9}, "height_of_its_Mo_above_the_undisturbed_layer's_highest_heavy_atom_Å": -2.6, "bonded_neighbours_Å": {"Ti121": "N101 2.04, N157 2.11, N151 2.11, N156 2.12, N150 2.14, Cl225 2.90", "Mo221": "O223 1.85, O222 1.88, N159 2.08, Cl224 2.34", "Cl225": "Ti124 2.52, Ti121 2.90"}, "bader_charges_e": {"Ti121": 1.89, "Mo221": 1.59, "Cl225": -0.7}, "work_function_eV": 4.17, "dipole_e_Å": -1.64}, {"state": "the products on the surface", "energy_eV": -3.6, "lengths_Å": {"Mo221–Cl225": 3.98, "Cl225–Ti121": 2.37}, "height_of_its_Mo_above_the_undisturbed_layer's_highest_heavy_atom_Å": -2.6, "bonded_neighbours_Å": {"Ti121": "N151 2.12, N150 2.12, N156 2.13, N157 2.15, N101 2.17, Cl225 2.37", "Mo221": "O223 1.85, O222 1.88, N159 2.07, Cl224 2.33", "Cl225": "Ti121 2.37"}, "bader_charges_e": {"Ti121": 1.95, "Mo221": 1.56, "Cl225": -0.67}, "work_function_eV": 4.19, "dipole_e_Å": -1.66}], "positions_Å": {"the reaction's top": "N101 -0.01 -0.01 10.26; Ti121 0.03 -0.02 12.31; Ti123 -1.44 -3.96 12.48; Ti124 1.32 -2.62 12.50; Ti129 2.77 -5.36 12.45; N150 -2.00 0.65 12.39; N151 0.70 1.99 12.35; N156 -0.71 -2.01 12.26; N157 2.05 -0.63 12.23; N159 0.66 -4.66 12.32; Mo221 0.61 -4.83 14.39; O222 -1.11 -4.08 14.29; O223 2.39 -5.30 14.27; Cl224 0.55 -5.19 16.70; Cl225 0.92 -1.43 14.67"}}], "not_searched": ["No further reaction was searched, since in the learned potential the precursor reacts freely with the face itself."], "note_on_the_rates": "The bound precursor hardly leaves at these temperatures, so its metal is taken up however slowly it then reacts.", "rates": {"celsius": [250, 400, 550], "gas_pressure_Pa": 10, "log10_collisions_with_a_site_per_second": [4.2, 4.2, 4.1], "the_whole_molecule": {"vibrations": "estimated", "entropy_of_adsorption_J_per_mol_K_at_400_C_and_1_bar": -214, "desorption": {"log10_prefactor_per_second_at_400_C": 19.1, "arrhenius_activation_energy_eV_at_400_C": {"r²SCAN+rVV10": 4.2, "rev-vdW-DF2": 3.48, "optB88-vdW": 3.73}, "log10_rate_constant_per_second": {"r²SCAN+rVV10": [-21.4, -12.3, -6.6], "rev-vdW-DF2": [-14.4, -6.9, -2.2], "optB88-vdW": [-16.8, -8.8, -3.7], "spread": [7.0, 5.4, 4.4]}}, "log10_share_of_sites_taken_if_it_did_not_react": {"r²SCAN+rVV10": [0.0, 0.0, 0.0], "rev-vdW-DF2": [0.0, 0.0, 0.0], "optB88-vdW": [0.0, 0.0, 0.0], "spread": [0.0, 0.0, 0.0]}}, "reactions": [{"equation": "MoO₂Cl₂ → MoO₂Cl* + Cl*", "note": "By r²SCAN+rVV10 at 250 °C its product mostly falls back, so its rate rests on the assumed further step, and would be higher if that is quicker.", "vibrations": "from the clean face and estimated", "over_its_transition_state_from_the_bound_molecule": {"log10_prefactor_per_second_at_400_C": 13.2, "arrhenius_activation_energy_eV_at_400_C": {"r²SCAN+rVV10": 0.75, "rev-vdW-DF2": 0.77, "optB88-vdW": 0.69}, "log10_rate_constant_per_second": {"r²SCAN+rVV10": [6.0, 7.6, 8.7], "rev-vdW-DF2": [5.8, 7.4, 8.5], "optB88-vdW": [6.6, 8.0, 9.0], "spread": [0.8, 0.6, 0.5]}}, "log10_reverse_rate_constant_per_second": {"r²SCAN+rVV10": [12.0, 12.0, 12.0], "rev-vdW-DF2": [12.2, 12.2, 12.2], "optB88-vdW": [12.2, 12.2, 12.2], "spread": [0.2, 0.2, 0.2]}, "log10_rate_of_first_reaching_its_product_per_site_per_second": {"r²SCAN+rVV10": [4.2, 4.2, 4.1], "rev-vdW-DF2": [4.2, 4.2, 4.1], "optB88-vdW": [4.2, 4.2, 4.1], "spread": [0.0, 0.0, 0.0]}, "log10_rate_per_site_per_second": {"r²SCAN+rVV10": [-5.9, -4.4, -3.4], "rev-vdW-DF2": [-6.4, -4.7, -3.7], "optB88-vdW": [-5.6, -4.1, -3.2], "spread": [0.8, 0.6, 0.5]}}]}, "notes_on_the_results": {"doubts": ["The program warned of the electronic state or energy of the layer alone (density in vacuum)."]}}, "run_times": ["annealing of the layer with the learned potential PET-MAD and D3(BJ), 2 runs (220 to 235 atoms): 536 to 1,223 s each on 16 vCPUs (AMD EPYC, Intel Xeon).", "search for the precursor's poses on the layer with the learned potential PET-MAD and D3(BJ), 2 runs (225 to 240 atoms): 1,391 to 1,476 s each on 16 vCPUs (AMD EPYC).", "search for the precursor's reaction in the layer with the learned potential PET-MAD and D3(BJ), 2 runs (225 to 240 atoms): 4,019 to 5,384 s each on 16 vCPUs (AMD EPYC).", "r²SCAN+rVV10 relaxation of a molecule in the DFT code, with the learned potential PET-MAD choosing the steps (5 atoms): 22 s on 8 vCPUs (AMD EPYC).", "r²SCAN+rVV10 single point of a molecule in the DFT code, with a search for lower electronic states (5 atoms): 33 s on 8 vCPUs (AMD EPYC).", "r²SCAN+rVV10 relaxation, with the learned potential PET-MAD choosing the steps, 9 runs (220 to 240 atoms): 100 to 667 s each on 16 vCPUs (AMD EPYC, Intel Xeon).", "anneals by molecular dynamics, and relaxations with a learned potential, and not DFT, 4 runs (225 to 240 atoms): 147 to 187 s each on one shared H100.", "r²SCAN+rVV10 single point, with a search for lower electronic states, 6 runs (220 to 240 atoms): 934 to 1,861 s each on 16 vCPUs (AMD EPYC, Intel Xeon).", "rev-vdW-DF2 single point, with a search for lower electronic states, 6 runs (220 to 240 atoms): 330 to 1,972 s each on 16 vCPUs (AMD EPYC, Intel Xeon).", "optB88-vdW single point, with a search for lower electronic states, 6 runs (220 to 240 atoms): 346 to 1,998 s each on 16 vCPUs (AMD EPYC, Intel Xeon).", "rev-vdW-DF2 single point of a molecule in the DFT code, with a search for lower electronic states (5 atoms): 16 s on 8 vCPUs (AMD EPYC).", "optB88-vdW single point of a molecule in the DFT code, with a search for lower electronic states (5 atoms): 15 s on 8 vCPUs (AMD EPYC).", "r²SCAN+rVV10 search for a saddle in the DFT code, with the learned potential PET-MAD choosing the steps (225 atoms): 746 s on 16 vCPUs (AMD EPYC)."]}